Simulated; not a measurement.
{"formula": "GaSb", "space_group": "F-43m", "property": "an insulator's gap by self-consistent GW, with excitons in the screening", "method": {"name": "QSGW with the vertex, starting from the crystal as relaxed in r²SCAN+rVV10", "program": "VASP 6.6.1; our DFT code", "as_run": ["QSGW with the vertex, by VASP on top of our DFT code's G₀W₀, on the structure that r²SCAN+rVV10 relaxed in our DFT code, without spin–orbit coupling or phonons. Starting from HSE06, the levels and orbitals are iterated in both G and the screening, first plainly and then with the attraction between electrons and holes in the screening."], "by_quantity": ["band gap, least direct gap: QSGW with the vertex"], "in_general": "Quasiparticle self-consistent GW, with a vertex that adds the attraction between electrons and holes to its screening, and so removes most of plain QSGW's excess. A like method missed measured gaps by 0.3 eV on average over 101 crystals (Großmann and colleagues, 2025). Spin–orbit coupling and phonons, which both narrow gaps, are left out. Our DFT code calculates the first step and VASP the further cycles. Our own scripts extrapolate the first step in plane waves and k-points, add the cycles' change, corrected for their coarse mesh, and interpolate onto denser bands."}, "notes": ["QSGW with the vertex, by VASP on top of our DFT code's G₀W₀, on the structure that r²SCAN+rVV10 relaxed in our DFT code, without spin–orbit coupling or phonons. Starting from HSE06, the levels and orbitals are iterated in both G and the screening, first plainly and then with the attraction between electrons and holes in the screening.", "The attraction between electrons and holes makes the electrons screen more strongly, and that is what narrows the gap.", "Spin–orbit coupling on Sb can narrow the gap by tenths of an eV or more where its p or d states form a band edge, above all a degenerate one."], "structure": {"cell": {"a": 6.104}, "sites": [["Ga", "4a", 0, 0, 0], ["Sb", "4c", 0.25, 0.25, 0.25]], "relaxed_in": "r²SCAN+rVV10", "starting_structure": "a calculated one from the Materials Project"}, "values": {"band_gap_by_QSGW_with_the_vertex_in_eV": 1.05, "least_direct_gap_by_QSGW_with_the_vertex_in_eV": 1.05}, "notes_on_the_results": {"notes": ["Band gap by QSGW with the vertex: 1.05 eV, direct, at Γ.", "Between the two edge states HSE06 gives a gap of 0.87 eV, one step of GW from it gives 1.08, QSGW gives 1.17 and QSGW with the vertex gives 1.05.", "Convergence: the first step is our DFT code's, extrapolated in its k-mesh and basis. What the cycles add to it is VASP's, on 64 k-points with the screening cut off at 100 eV. A cutoff of 180 eV with more empty bands iterated, on a coarser mesh, changes that by −0.02 eV, which is included. The vertex's step is from 64 k-points, with 9 filled bands and 17 empty ones. The numerical error is about ±0.10 eV, its largest part from the first step's extrapolations."], "on_the_method": {"caveats": ["The vertex's step is from 64 k-points, with 9 filled bands and 17 empty ones. The numerical error is about ±0.10 eV, its largest part from the first step's extrapolations."], "uncertainty_of_the_calculation": {"band gap": "0.1 eV"}}}, "run_times": {"this_calculation": ["Our DFT code, G₀W₀@HSE06 quasiparticle energies with their ground state, 2 runs (2 atoms, 143 bands, 100 eV screening cutoff): 2.6 min (128 k-points) and 5.6 min (7×7×7 k-mesh) on 4 vCPUs (Intel Xeon).", "Our DFT code, G₀W₀@r²SCAN quasiparticle energies with their ground state, 4 runs (2 atoms, 2×2×2 k-mesh): from 4 s (143 bands, 100 eV screening cutoff) to 8.7 min (1,919 bands, 600 eV screening cutoff) on 4 vCPUs (Intel Xeon), summing to 13 min.", "Our DFT code, r²SCAN+rVV10 single point with band energies, 2 runs (2 atoms, 7×7×7 k-mesh): 3 s (bands at 25 k-points) and 3 s (bands at 2 k-points) on 4 vCPUs (Intel Xeon)."]}}